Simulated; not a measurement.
{"formula": "Ba4AuGa", "space_group": "C2/c", "property": "orbital make-up of the electronic states", "method": {"name": "r²SCAN, with Löwdin's projections of the states", "program": "our DFT code", "known_error": "In our tests on 61 crystals, our DFT code and VASP agreed within 0.05 eV on a centre and 1 point on a share nine times in ten, but another choice of orbitals often changes a share by 10 to 60% of itself, and typically moves a centre by 0.1 eV, or by 0.3 for an early metal's d and 0.7 for a metal's p."}, "notes": ["Our DFT code projects the states on free atoms' orbitals, made orthogonal by Löwdin's method, and our own script averages over energy, so counts and shares are approximate.", "A shell's centre is the mean energy of the middle 80% of its filled states, over all its element's atoms, and its marks are the means around their 10% and 90% points. Its count includes its share of the bonds, so a formally empty shell has one too.", "Energies are from the Fermi level, and states are counted down to −12 eV, or −17 for Ba 5p, Ga 4s and Ga 4p. A shell may have gaps between its marks, so its centre is a mean and needn't be a level. Weight in a distant band can pull a mark far out, and the centre too.", "Densities of states are of both spins, and are converged to about 5%, except beside narrow peaks and in dips. Those at the Fermi level are averaged over about 0.1 eV, so beside a steep edge they take in its tail.", "The rest of the states lies in shells that aren't named, such as most elements' outer s, or in no orbital, as between the atoms. Most metals' empty p shells aren't projected on, so their neighbours' counts and shares take in part of that weight.", "The empty d shell of Ba is projected on for the shares, and not for the counts.", "The d shell of Ba is wide enough to take in part of the neighbours' states, so its weight at the Fermi level can be too high.", "These states are calculated without spin–orbit coupling, which would split Au 5d and Ba 5p.", "The remaining notes are on the crystal's structure and ground state.", "r²SCAN can give a metal moments that are too large, or that the real one lacks, and can choose the wrong order."], "caution": "The crystal's structure or ground state is in some doubt; see the notes after the results.", "structure": {"cell": {"a": 10.691, "b": 15.518, "c": 7.854, "beta": 126.62}, "sites": [["Ba", "8f", 0.1245, 0.1839, 0.0928], ["Ba", "8f", 0.2013, 0.4469, 0.267], ["Au", "4e", 0, -0.0007, 0.25], ["Ga", "4e", 0, 0.6334, 0.25]], "relaxed_in": "r²SCAN", "starting_structure": "a calculated one from the Alexandria database"}, "values": {"filled_shells": {"Ba 5p": {"electrons_per_atom": 6.0, "centre_eV": -14.45, "lower_mark_eV": -14.7, "upper_mark_eV": -14.2}, "Au 5d": {"electrons_per_atom": 9.8, "centre_eV": -4.64, "lower_mark_eV": -4.8, "upper_mark_eV": -4.5}, "Ga 4s": {"electrons_per_atom": 1.7, "centre_eV": -5.43, "lower_mark_eV": -5.6, "upper_mark_eV": -4.3}, "Ga 4p": {"electrons_per_atom": 3.4, "centre_eV": -0.73, "lower_mark_eV": -2.9, "upper_mark_eV": -0.2}}, "states_at_the_fermi_level_per_eV_per_atom": 0.8, "mean_states_per_eV_per_atom_in_ranges_from_the_fermi_level": {"−1.5 to 0 eV": 0.83, "−0.3 to 0 eV": 1.0, "0 to 0.3 eV": 0.85, "0 to 1.5 eV": 1.25}, "shares_at_the_fermi_level_percent": {"Ba 5d": 62, "Ga 4p": 20, "Au 5d": 1, "the rest": 17}, "states_at_the_fermi_level_per_eV_per_atom_of_its_element": {"Ba 5d": 0.74, "Au 5d": 0.027, "Ga 4s": 0.02, "Ga 4p": 0.98}}, "ground_state": {"method": "r²SCAN", "program": "our DFT code", "energy_above_hull_meV_per_atom": 52, "magnetic_order": "ferromagnetic", "kind_of_order_is_decided_in_this_method": false}, "notes_on_the_results": {"notes": ["Within 1.5 eV of the Fermi level the density of states, per eV and atom and averaged over about 0.1 eV, is highest (1.70) at +0.90 eV. Within 1.5 eV of the Fermi level it is lowest (0.51) at the lower end of that range.", "The remaining notes are on the crystal's structure and ground state.", "Another structure of this formula, one from Alexandria in space group P4/mmm, lies 27 meV per atom below the crystal.", "The magnetic order is undecided, since no order with opposed spins was tried."]}, "run_times": {"this_property": ["Our DFT code, r²SCAN single point with density of states, 4 runs (12 atoms, 5×5×5 k-mesh, 10×10×10 k-mesh for the density of states, spin-polarised): 9.5 to 17 min each on 16 vCPUs (Intel Xeon), summing to 47 min.", "Our DFT code, r²SCAN single point with density of states, 2 runs (12 atoms, 8×8×8 k-mesh, 10×10×10 k-mesh for the density of states, spin-polarised): 33 to 34 min each on 32 vCPUs (Intel Xeon).", "Together these used 48 vCPU-hours.", "Of these, the runs added for the analysis of the shells (methods run: r²SCAN) used 24 vCPU-hours.", "Of these, the runs added for the analysis of the Fermi level (methods run: r²SCAN) used 25 vCPU-hours.", "A calculation may also rest on runs that weren't added for it."]}}